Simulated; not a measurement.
{"formula": "GeOCl2", "space_group": "Pnna", "property": "refractive index and optical absorption", "method": {"name": "r²SCAN+rVV10 by independent particles, moved to HSE06's gap, without excitons, local fields, phonons or spin–orbit coupling", "program": "dft", "known_error": "In our tests on 54 crystals with direct gaps over 1.2 eV, it missed the refractive index measured below the gap by 3% on average, while Abbe numbers were about a quarter too high, and absorption near the edge was often only half the measured."}, "notes": ["Local fields would lower the index and the absorption most for light polarised perpendicular to its chains.", "The remaining notes are on the crystal's structure and ground state.", "The gap of a halide in r²SCAN+rVV10 is typically 25 to 35% too narrow, by our tests."], "structure": {"cell": {"a": 5.821, "b": 4.68, "c": 14.776}, "sites": [["Ge", "4c", 0.25, 0, 0.1816], ["O", "4d", 0.1079, 0.25, 0.25], ["Cl", "8e", 0.0009, 0.7096, 0.3981]], "relaxed_in": "r²SCAN+rVV10", "starting_structure": "a calculated one from the Alexandria database"}, "values": {"refractive_index_at_long_wavelengths": 1.64, "electronic_permittivity": 2.7, "refractive_index_at_589_nm": 1.66, "refractive_index_at_589_nm_by_polarisation": {"along a": 1.69, "along b": 1.64, "along c": 1.66}, "birefringence_at_long_wavelengths": 0.049, "birefringence_at_589_nm": 0.053, "abbe_number": 45, "onset_of_direct_absorption_at_1_per_μm_eV": 5.76, "onset_above_band_gap_eV": 0.14, "onset_of_direct_absorption_at_10_per_μm_eV": 6.25, "direct_absorption_at_589_nm_per_μm": 0, "efficiency_of_an_ideal_solar_cell_0.5_μm_thick_by_direct_absorption_percent": 0.0}, "ground_state": {"method": "r²SCAN+rVV10", "program": "dft", "energy_above_hull_meV_per_atom": 79, "magnetic_order": "none"}, "notes_on_the_results": {"notes": ["Every transition is moved up by 1.00 eV, which makes the least direct gap 5.62 eV, as in HSE06. That is also its band gap.", "The transition across r²SCAN+rVV10's least direct gap, at Γ, is weak: its Kane energy 2|p|²/m is 0.02 eV, as a mean over polarisations (0.00 along a, 0.07 along b and 0.00 along c). The first transition at that point whose mean Kane energy is 1 eV or more lies 0.21 eV higher.", "Some polarisation reaches 1 per μm at 5.71 eV, and at 5.88 eV all of them do, a spread of 0.16 eV. By axis, it is first reached at 5.88 eV along a, 5.71 eV along b and 5.82 eV along c.", "Up to 13 eV, the mean ε₂, smoothed by 0.1 eV, has 5 peaks, of which the lowest in energy and the most prominent are 1.6 at 7.3 eV, 4.3 at 9.6 eV, 4.1 at 10.2 eV and 3.4 at 11.4 eV.", "The onsets share the error of HSE06's gap. In our tests on crystals other than halides to which it gave 4 to 6 eV, HSE06 missed 14 measured band gaps by 0.4 eV on average, nearly always too narrow, and 28 edges of absorption by as much, either way.", "The remaining notes are on the crystal's structure and ground state.", "Another structure of this formula, one built by analogy in space group P-1, made of separate Ge₄O₄Cl₈ molecules, lies 17 meV per atom below the crystal."]}, "run_times": {"this_property": ["HSE06 single point with band energies (16 atoms, 18 k-points, bands at 6 k-points): 11 s on 16 vCPUs (AMD EPYC).", "r²SCAN+rVV10 single point with independent-particle optics (16 atoms, 40 k-points, 20-point k-mesh for the optics, 142 bands, k·p interpolation between the k-points): 1.8 min on 4 vCPUs (Intel Xeon).", "r²SCAN+rVV10 single point with independent-particle optics (16 atoms, 40 k-points, 1 k-point for the optics, 42 empty bands): 41 s on 4 vCPUs (Intel Xeon).", "Together these used 13 vCPU-minutes."]}}